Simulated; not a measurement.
{"material": "amorphous Zr₀.₈La₀.₂O₁.₃₈N₀.₃₅ on GaN", "family": "amorphous insulators on GaN and silicon carbide", "design": {"channel": "GaN", "host": "Zr", "guest": "La", "share": 0.2, "nitrogen": 0.2}, "what": "one periodic stack of amorphous Zr₀.₈La₀.₂O₁.₃₈N₀.₃₅ and GaN(0001), with two interfaces", "formula": "Ga120La8Zr32H18N136O61", "method": "Quenched from the melt with the learned potential PET-MAD, and partly relaxed in r²SCAN with the channel's inner planes held. The barriers use this stack's line-up, HSE06 edges for the channel, and dielectric-dependent PBE0 edges for the vibrating glass. The channel is two mirrored halves, whose backs are capped with hydrogen and face each other across a gap.", "check_against_measurements": {"summary": "Barriers for holes were compared with 18 photoemission values from three groups, mostly of simple oxides on GaN. A change of insulator within one group's values was 0.63 eV off, against 1.03 eV for predicting no change, but among the metal oxides alone it was hardly better than predicting no change. Barriers for electrons failed the same check (1.6 eV off, no better than no change), and oxynitrides, the interface's own dipole and the other properties are unchecked.", "properties": {"barrier for holes": {"bar": "missed, with an error in a change of 0.63 eV, where 0.5 was allowed and predicting no change gives 1.03", "least_change_taken_as_resolved": "0.65 eV"}}, "failed": {"barrier for electrons": "an error in a change of 1.63 eV, against a bar of 0.50 and 1.60 for predicting no change"}}, "known_limit": "Against 12 measured cases on GaN and SiC, ten of this method's conduction edges were within about 0.8 eV, as often high as low. MgO's was about 3 eV too low, and that of an oxide of Al and Ti 1.5 eV too high. So a change in the barrier for electrons between insulators was no better than predicting none.", "caveats": ["By our own rule, a cell is partly crystallised if its cations' strongest Bragg peak is over half a perfect crystal's. Glassy ones have 0.15 to 0.4 of it, and some lie between.", "The hybrid's gaps of these glasses can miss those of real films by about 2 eV either way. Silica's is 9.9 eV against a measured 8.9 (Afanas'ev and Stesmans, 2000), and MgO's barriers on GaN are 2.3 eV for holes and 0.1 for electrons, against a measured 1.2 and 2.8 (Supardan and colleagues, 2019)."], "against_photoemission": "This very pair wasn't compared. In the check's ZrO₂ on GaN, the insulator's conduction edge over the channel's valence edge is 0.32 eV below one group's measured value, and the barrier for holes is 0.75 eV above one group's measured value. Nitrogen moves the valence edge, and this design may miss by another amount.", "quench_ps": 13.8, "partly_crystallised": false, "strongest_bragg_peak_of_the_cations": 0.312, "barriers_ev": {"electrons": 0.903, "holes": 0.065}, "r2scan_gap_at_one_k_point_ev": 1.951, "largest_force_left_ev_angstrom": 0.095, "structure_from_learned_potential": {"lattice_angstrom": [[9.567, 5.524, 0.0], [-9.567, 5.524, 0.0], [0.0, 0.0, 47.036]], "sites_fractional": [["Ga", 0.9957, 0.501, 0.5977], ["Ga", 0.1562, 0.8266, 0.5933], ["Ga", 0.996, 0.0007, 0.5969], ["Ga", 0.1619, 0.3342, 0.5968], ["Ga", 0.3304, 0.6671, 0.5968], ["Ga", 0.3297, 0.1738, 0.5938], ["Ga", 0.4945, 0.5009, 0.5972], ["Ga", 0.6615, 0.8355, 0.5974], ["Ga", 0.5001, 0.0007, 0.5953], ["Ga", 0.6647, 0.334, 0.597], ["Ga", 0.8283, 0.6662, 0.5964], ["Ga", 0.8287, 0.1661, 0.5984], ["N", 0.1624, 0.6639, 0.5823], ["N", 0.3275, 0.0005, 0.5838], ["N", 0.161, 0.1682, 0.5825], ["N", 0.3288, 0.498, 0.5827], ["N", 0.496, 0.833, 0.5823], ["N", 0.5, 0.3368, 0.5829], ["N", 0.662, 0.6682, 0.5839], ["N", 0.8286, 0.0003, 0.5836], ["N", 0.6657, 0.1691, 0.5829], ["N", 0.8303, 0.5008, 0.5829], ["N", 0.9927, 0.8334, 0.5826], ["N", 0.9951, 0.333, 0.5839], ["Ga", 0.1663, 0.6653, 0.541], ["Ga", 0.3331, 0.0001, 0.5412], ["Ga", 0.1652, 0.167, 0.541], ["Ga", 0.3327, 0.4994, 0.5414], ["Ga", 0.4997, 0.8328, 0.5411], ["Ga", 0.5012, 0.3347, 0.5412], ["Ga", 0.666, 0.6671, 0.5418], ["Ga", 0.8323, 0.0001, 0.5418], ["Ga", 0.6675, 0.1676, 0.5414], ["Ga", 0.8333, 0.5001, 0.5415], ["Ga", 0.9983, 0.8334, 0.541], ["Ga", 0.9992, 0.3332, 0.5419], ["N", 0.0, 0.5, 0.5277], ["N", 0.1667, 0.8333, 0.5277], ["N", 0.0, 0.0, 0.5277], ["N", 0.1667, 0.3333, 0.5277], ["N", 0.3333, 0.6667, 0.5277], ["N", 0.3333, 0.1667, 0.5277], ["N", 0.5, 0.5, 0.5277], ["N", 0.6667, 0.8333, 0.5277], ["N", 0.5, 0.0, 0.5277], ["N", 0.6667, 0.3333, 0.5277], ["N", 0.8333, 0.6667, 0.5277], ["N", 0.8333, 0.1667, 0.5277], ["Ga", 0.0, 0.5, 0.4861], ["Ga", 0.1667, 0.8333, 0.4861], ["Ga", 0.0, 0.0, 0.4861], ["Ga", 0.1667, 0.3333, 0.4861], ["Ga", 0.3333, 0.6667, 0.4861], ["Ga", 0.3333, 0.1667, 0.4861], ["Ga", 0.5, 0.5, 0.4861], ["Ga", 0.6667, 0.8333, 0.4861], ["Ga", 0.5, 0.0, 0.4861], ["Ga", 0.6667, 0.3333, 0.4861], ["Ga", 0.8333, 0.6667, 0.4861], ["Ga", 0.8333, 0.1667, 0.4861], ["N", 0.1667, 0.6667, 0.4725], ["N", 0.3333, 1.0, 0.4725], ["N", 0.1667, 0.1667, 0.4725], ["N", 0.3333, 0.5, 0.4725], ["N", 0.5, 0.8333, 0.4725], ["N", 0.5, 0.3333, 0.4725], ["N", 0.6667, 0.6667, 0.4725], ["N", 0.8333, 1.0, 0.4725], ["N", 0.6667, 0.1667, 0.4725], ["N", 0.8333, 0.5, 0.4725], ["N", 0.0, 0.8333, 0.4725], ["N", 1.0, 0.3333, 0.4725], ["Ga", 0.1667, 0.6667, 0.4309], ["Ga", 0.3333, 1.0, 0.4309], ["Ga", 0.1667, 0.1667, 0.4309], ["Ga", 0.3333, 0.5, 0.4309], ["Ga", 0.5, 0.8333, 0.4309], ["Ga", 0.5, 0.3333, 0.4309], ["Ga", 0.6667, 0.6667, 0.4309], ["Ga", 0.8333, 1.0, 0.4309], ["Ga", 0.6667, 0.1667, 0.4309], ["Ga", 0.8333, 0.5, 0.4309], ["Ga", 0.0, 0.8333, 0.4309], ["Ga", 1.0, 0.3333, 0.4309], ["N", 0.0, 0.5, 0.4173], ["N", 0.1667, 0.8333, 0.4173], ["N", 0.0, 0.0, 0.4173], ["N", 0.1667, 0.3333, 0.4173], ["N", 0.3333, 0.6667, 0.4173], ["N", 0.3333, 0.1667, 0.4173], ["N", 0.5, 0.5, 0.4173], ["N", 0.6667, 0.8333, 0.4173], ["N", 0.5, 0.0, 0.4173], ["N", 0.6667, 0.3333, 0.4173], ["N", 0.8333, 0.6667, 0.4173], ["N", 0.8333, 0.1667, 0.4173], ["Ga", 0.0, 0.5, 0.3756], ["Ga", 0.1667, 0.8333, 0.3756], ["Ga", 0.0, 0.0, 0.3756], ["Ga", 0.1667, 0.3333, 0.3756], ["Ga", 0.3333, 0.6667, 0.3756], ["Ga", 0.3333, 0.1667, 0.3756], ["Ga", 0.5, 0.5, 0.3756], ["Ga", 0.6667, 0.8333, 0.3756], ["Ga", 0.5, 0.0, 0.3756], ["Ga", 0.6667, 0.3333, 0.3756], ["Ga", 0.8333, 0.6667, 0.3756], ["Ga", 0.8333, 0.1667, 0.3756], ["N", 0.1667, 0.6667, 0.362], ["N", 0.3333, 1.0, 0.362], ["N", 0.1667, 0.1667, 0.362], ["N", 0.3333, 0.5, 0.362], ["N", 0.5, 0.8333, 0.362], ["N", 0.5, 0.3333, 0.362], ["N", 0.6667, 0.6667, 0.362], ["N", 0.8333, 1.0, 0.362], ["N", 0.6667, 0.1667, 0.362], ["N", 0.8333, 0.5, 0.362], ["N", 0.0, 0.8333, 0.362], ["N", 1.0, 0.3333, 0.362], ["H", 0.3333, 1.0, 0.3403], ["H", 0.1667, 0.1667, 0.3403], ["H", 0.3333, 0.5, 0.3403], ["H", 0.5, 0.8333, 0.3403], ["H", 0.6667, 0.6667, 0.3403], ["H", 0.6667, 0.1667, 0.3403], ["H", 0.8333, 0.5, 0.3403], ["H", 0.0, 0.8333, 0.3403], ["H", 1.0, 0.3333, 0.3403], ["Ga", 0.0052, 0.4953, 0.001], ["Ga", 0.171, 0.8362, 0.0012], ["Ga", 0.0031, 0.0013, 0.0008], ["Ga", 0.1735, 0.3343, 0.0027], ["Ga", 0.3363, 0.6688, 0.0003], ["Ga", 0.3359, 0.1722, 0.9986], ["Ga", 0.5018, 0.5026, 0.9989], ["Ga", 0.6692, 0.8376, 0.0007], ["Ga", 0.5037, 0.0039, 0.9977], ["Ga", 0.6639, 0.3356, 0.9963], ["Ga", 0.8366, 0.6678, 0.0069], ["Ga", 0.8412, 0.1704, 0.9977], ["N", 0.1677, 0.6672, 0.0138], ["N", 0.3382, 0.005, 0.0126], ["N", 0.1697, 0.1647, 0.0144], ["N", 0.3396, 0.5056, 0.0141], ["N", 0.5019, 0.8377, 0.0134], ["N", 0.502, 0.3366, 0.0131], ["N", 0.6693, 0.6692, 0.0133], ["N", 0.8357, 0.0025, 0.0139], ["N", 0.6711, 0.1713, 0.0111], ["N", 0.8356, 0.4983, 0.012], ["N", 0.0036, 0.8337, 0.0145], ["N", 0.0037, 0.3317, 0.0149], ["Ga", 0.1671, 0.6666, 0.0553], ["Ga", 0.3353, 0.0018, 0.0547], ["Ga", 0.1677, 0.1662, 0.0556], ["Ga", 0.3345, 0.5012, 0.0554], ["Ga", 0.5, 0.8346, 0.055], ["Ga", 0.5003, 0.3334, 0.0545], ["Ga", 0.665, 0.6668, 0.0558], ["Ga", 0.8337, 0.0012, 0.0551], ["Ga", 0.6674, 0.1671, 0.0537], ["Ga", 0.833, 0.4972, 0.0554], ["Ga", 0.002, 0.835, 0.0564], ["Ga", 0.9998, 0.332, 0.0557], ["N", 0.0, 0.5, 0.0688], ["N", 0.1667, 0.8333, 0.0688], ["N", 0.0, 0.0, 0.0688], ["N", 0.1667, 0.3333, 0.0688], ["N", 0.3333, 0.6667, 0.0688], ["N", 0.3333, 0.1667, 0.0688], ["N", 0.5, 0.5, 0.0688], ["N", 0.6667, 0.8333, 0.0688], ["N", 0.5, 0.0, 0.0688], ["N", 0.6667, 0.3333, 0.0688], ["N", 0.8333, 0.6667, 0.0688], ["N", 0.8333, 0.1667, 0.0688], ["Ga", 0.0, 0.5, 0.1104], ["Ga", 0.1667, 0.8333, 0.1104], ["Ga", 0.0, 0.0, 0.1104], ["Ga", 0.1667, 0.3333, 0.1104], ["Ga", 0.3333, 0.6667, 0.1104], ["Ga", 0.3333, 0.1667, 0.1104], ["Ga", 0.5, 0.5, 0.1104], ["Ga", 0.6667, 0.8333, 0.1104], ["Ga", 0.5, 0.0, 0.1104], ["Ga", 0.6667, 0.3333, 0.1104], ["Ga", 0.8333, 0.6667, 0.1104], ["Ga", 0.8333, 0.1667, 0.1104], ["N", 0.1667, 0.6667, 0.124], ["N", 0.3333, 1.0, 0.124], ["N", 0.1667, 0.1667, 0.124], ["N", 0.3333, 0.5, 0.124], ["N", 0.5, 0.8333, 0.124], ["N", 0.5, 0.3333, 0.124], ["N", 0.6667, 0.6667, 0.124], ["N", 0.8333, 1.0, 0.124], ["N", 0.6667, 0.1667, 0.124], ["N", 0.8333, 0.5, 0.124], ["N", 0.0, 0.8333, 0.124], ["N", 1.0, 0.3333, 0.124], ["Ga", 0.1667, 0.6667, 0.1656], ["Ga", 0.3333, 1.0, 0.1656], ["Ga", 0.1667, 0.1667, 0.1656], ["Ga", 0.3333, 0.5, 0.1656], ["Ga", 0.5, 0.8333, 0.1656], ["Ga", 0.5, 0.3333, 0.1656], ["Ga", 0.6667, 0.6667, 0.1656], ["Ga", 0.8333, 1.0, 0.1656], ["Ga", 0.6667, 0.1667, 0.1656], ["Ga", 0.8333, 0.5, 0.1656], ["Ga", 0.0, 0.8333, 0.1656], ["Ga", 1.0, 0.3333, 0.1656], ["N", 0.0, 0.5, 0.1793], ["N", 0.1667, 0.8333, 0.1793], ["N", 0.0, 0.0, 0.1793], ["N", 0.1667, 0.3333, 0.1793], ["N", 0.3333, 0.6667, 0.1793], ["N", 0.3333, 0.1667, 0.1793], ["N", 0.5, 0.5, 0.1793], ["N", 0.6667, 0.8333, 0.1793], ["N", 0.5, 0.0, 0.1793], ["N", 0.6667, 0.3333, 0.1793], ["N", 0.8333, 0.6667, 0.1793], ["N", 0.8333, 0.1667, 0.1793], ["Ga", 0.0, 0.5, 0.2209], ["Ga", 0.1667, 0.8333, 0.2209], ["Ga", 0.0, 0.0, 0.2209], ["Ga", 0.1667, 0.3333, 0.2209], ["Ga", 0.3333, 0.6667, 0.2209], ["Ga", 0.3333, 0.1667, 0.2209], ["Ga", 0.5, 0.5, 0.2209], ["Ga", 0.6667, 0.8333, 0.2209], ["Ga", 0.5, 0.0, 0.2209], ["Ga", 0.6667, 0.3333, 0.2209], ["Ga", 0.8333, 0.6667, 0.2209], ["Ga", 0.8333, 0.1667, 0.2209], ["N", 0.1667, 0.6667, 0.2345], ["N", 0.3333, 1.0, 0.2345], ["N", 0.1667, 0.1667, 0.2345], ["N", 0.3333, 0.5, 0.2345], ["N", 0.5, 0.8333, 0.2345], ["N", 0.5, 0.3333, 0.2345], ["N", 0.6667, 0.6667, 0.2345], ["N", 0.8333, 1.0, 0.2345], ["N", 0.6667, 0.1667, 0.2345], ["N", 0.8333, 0.5, 0.2345], ["N", 0.0, 0.8333, 0.2345], ["N", 1.0, 0.3333, 0.2345], ["H", 0.3333, 1.0, 0.2562], ["H", 0.1667, 0.1667, 0.2562], ["H", 0.3333, 0.5, 0.2562], ["H", 0.5, 0.8333, 0.2562], ["H", 0.6667, 0.6667, 0.2562], ["H", 0.6667, 0.1667, 0.2562], ["H", 0.8333, 0.5, 0.2562], ["H", 0.0, 0.8333, 0.2562], ["H", 1.0, 0.3333, 0.2562], ["Zr", 0.1669, 0.518, 0.6603], ["Zr", 0.5079, 0.1968, 0.7124], ["Zr", 0.052, 0.4856, 0.7789], ["O", 0.2818, 0.3804, 0.753], ["Zr", 0.4993, 0.8283, 0.9345], ["O", 0.319, 0.1396, 0.7341], ["Zr", 0.7956, 0.8056, 0.7125], ["Zr", 0.4755, 0.1152, 0.8733], ["Zr", 0.1431, 0.3541, 0.723], ["O", 0.1367, 0.525, 0.7395], ["O", 0.6438, 0.4805, 0.8993], ["O", 0.6658, 0.1775, 0.6895], ["O", 0.1568, 0.3259, 0.6383], ["O", 0.4926, 0.0315, 0.7345], ["O", 0.9952, 0.713, 0.871], ["O", 0.8391, 0.8459, 0.9082], ["Zr", 0.9965, 0.6835, 0.6632], ["O", 0.1589, 0.5056, 0.9109], ["O", 0.9434, 0.001, 0.848], ["O", 0.4882, 0.1804, 0.9145], ["O", 0.278, 0.6843, 0.8597], ["O", 0.1513, 0.1839, 0.6911], ["O", 0.3223, 0.1762, 0.6345], ["N", 0.3168, 0.4921, 0.6888], ["Zr", 0.99, 0.7995, 0.7619], ["O", 0.658, 0.8324, 0.7394], ["Zr", 0.5729, 0.4804, 0.8502], ["O", 0.4978, 0.5964, 0.7794], ["Zr", 0.661, 0.8036, 0.783], ["O", 0.9882, 0.9583, 0.738], ["N", 0.7894, 0.6606, 0.7454], ["O", 0.5997, 0.3534, 0.7413], ["O", 0.5007, 0.7071, 0.9003], ["Zr", 0.3208, 0.0002, 0.6462], ["Zr", 0.3345, 0.0045, 0.7649], ["O", 0.3321, 0.3752, 0.9037], ["Zr", 0.3031, 0.1065, 0.8199], ["O", 0.4525, 0.257, 0.8524], ["Zr", 0.6358, 0.0006, 0.6622], ["N", 0.316, 0.8254, 0.9138], ["O", 0.1788, 0.8383, 0.9617], ["La", 0.7223, 0.9034, 0.8686], ["N", 0.4961, 0.0085, 0.6355], ["La", 0.5077, 0.5069, 0.7324], ["N", 0.3283, 0.6453, 0.6361], ["O", 0.7321, 0.6858, 0.8611], ["O", 0.9888, 0.8375, 0.6887], ["La", 0.1434, 0.151, 0.8774], ["O", 0.6641, 0.8477, 0.9614], ["O", 0.8302, 0.5087, 0.6829], ["La", 0.9071, 0.7323, 0.8286], ["La", 0.3184, 0.7604, 0.7215], ["La", 0.7478, 0.0963, 0.7386], ["N", 0.2412, 0.5983, 0.8016], ["Zr", 0.0721, 0.3303, 0.9388], ["O", 0.204, 0.3339, 0.9644], ["Zr", 0.4828, 0.3674, 0.932], ["O", 0.0774, 0.3359, 0.7959], ["O", 0.1557, 0.6731, 0.6843], ["N", 0.873, 0.1799, 0.9578], ["O", 0.6516, 0.3455, 0.9573], ["O", 0.8371, 0.359, 0.7709], ["La", 0.0031, 0.1013, 0.7923], ["N", 0.1539, 0.9602, 0.7915], ["Zr", 0.9703, 0.1341, 0.6625], ["Zr", 0.1476, 0.0111, 0.7101], ["O", 0.9983, 0.3315, 0.6848], ["O", 0.5151, 0.5061, 0.96], ["Zr", 0.3104, 0.0046, 0.9344], ["O", 0.1669, 0.8523, 0.7365], ["Zr", 0.853, 0.9917, 0.9394], ["O", 0.3375, 0.6873, 0.961], ["O", 0.3229, 0.0216, 0.6875], ["O", 0.2195, 0.2311, 0.8206], ["Zr", 0.6631, 0.5102, 0.6611], ["O", 0.3781, 0.8595, 0.7788], ["N", 0.692, 0.5066, 0.8145], ["O", 0.8154, 0.0006, 0.6903], ["O", 0.0357, 0.4798, 0.9623], ["O", 0.499, 0.0033, 0.9567], ["N", 0.3419, 0.9505, 0.8437], ["O", 0.679, 0.9817, 0.9145], ["O", 0.6784, 0.3493, 0.637], ["Zr", 0.2097, 0.8181, 0.8765], ["O", 0.4979, 0.833, 0.6873], ["Zr", 0.7473, 0.4757, 0.7739], ["O", 0.5685, 0.8212, 0.8213], ["Zr", 0.3063, 0.4567, 0.8018], ["O", 0.8538, 0.8365, 0.7918], ["N", 0.9925, 0.5059, 0.6384], ["Zr", 0.3272, 0.3362, 0.6619], ["O", 0.8288, 0.6578, 0.6365], ["O", 0.3447, 0.1787, 0.9586], ["N", 0.4018, 0.5037, 0.8443], ["O", 0.9649, 0.6406, 0.9251], ["O", 0.1452, 0.8265, 0.6338], ["La", 0.7103, 0.214, 0.9272], ["Zr", 0.1475, 0.6592, 0.9388], ["O", 0.4886, 0.3403, 0.6861], ["Zr", 0.3345, 0.5548, 0.8827], ["N", 0.23, 0.0064, 0.8945], ["Zr", 0.3727, 0.7877, 0.8196], ["O", 0.9881, 0.9725, 0.9628], ["O", 0.0008, 0.161, 0.9109], ["O", 0.9683, 0.6276, 0.7855], ["N", 0.8209, 0.1625, 0.6398], ["O", 0.6635, 0.1521, 0.8758], ["N", 0.4896, 0.4935, 0.6382], ["N", 0.6456, 0.6498, 0.6886], ["O", 0.998, 0.0185, 0.6357], ["Zr", 0.8315, 0.3397, 0.6619], ["O", 0.761, 0.0184, 0.7821], ["Zr", 0.4923, 0.6734, 0.6619], ["Zr", 0.8341, 0.6676, 0.9006], ["O", 0.6406, 0.8416, 0.6374], ["O", 0.9835, 0.2063, 0.7429], ["O", 0.4435, 0.166, 0.7912]]}, "structure_after_r2scan": {"lattice_angstrom": [[9.567, 5.524, 0.0], [-9.567, 5.524, 0.0], [0.0, 0.0, 47.036]], "sites_fractional": [["Ga", 0.9967, 0.5, 0.5979], ["Ga", 0.1567, 0.8257, 0.5935], ["Ga", 0.9966, 0.0, 0.5968], ["Ga", 0.1629, 0.333, 0.597], ["Ga", 0.3314, 0.6656, 0.597], ["Ga", 0.3305, 0.1729, 0.5938], ["Ga", 0.4951, 0.4993, 0.5976], ["Ga", 0.6622, 0.8345, 0.5975], ["Ga", 0.5013, 1.0, 0.5957], ["Ga", 0.6659, 0.3332, 0.5972], ["Ga", 0.8291, 0.6652, 0.5967], ["Ga", 0.8295, 0.165, 0.5988], ["N", 0.1636, 0.6636, 0.5824], ["N", 0.3281, 0.9997, 0.5837], ["N", 0.1619, 0.1674, 0.5824], ["N", 0.3296, 0.4966, 0.5827], ["N", 0.497, 0.8323, 0.5823], ["N", 0.501, 0.3356, 0.5829], ["N", 0.6629, 0.6673, 0.584], ["N", 0.8291, 0.9994, 0.5835], ["N", 0.6666, 0.1684, 0.5829], ["N", 0.8313, 0.5004, 0.5829], ["N", 0.9933, 0.8325, 0.5826], ["N", 0.9962, 0.332, 0.5839], ["Ga", 0.1663, 0.6651, 0.5412], ["Ga", 0.3332, 0.0, 0.5413], ["Ga", 0.1654, 0.1672, 0.5411], ["Ga", 0.3328, 0.4992, 0.5416], ["Ga", 0.4997, 0.8328, 0.5413], ["Ga", 0.5014, 0.3348, 0.5414], ["Ga", 0.6661, 0.667, 0.542], ["Ga", 0.8323, 0.0002, 0.542], ["Ga", 0.6677, 0.1676, 0.5416], ["Ga", 0.8335, 0.5001, 0.5417], ["Ga", 0.9982, 0.8333, 0.5411], ["Ga", 0.9993, 0.3331, 0.5421], ["N", 0.0, 0.5, 0.5277], ["N", 0.1667, 0.8333, 0.5277], ["N", 0.0, 0.0, 0.5277], ["N", 0.1667, 0.3333, 0.5277], ["N", 0.3333, 0.6667, 0.5277], ["N", 0.3333, 0.1667, 0.5277], ["N", 0.5, 0.5, 0.5277], ["N", 0.6667, 0.8333, 0.5277], ["N", 0.5, 0.0, 0.5277], ["N", 0.6667, 0.3333, 0.5277], ["N", 0.8333, 0.6667, 0.5277], ["N", 0.8333, 0.1667, 0.5277], ["Ga", 0.0, 0.5, 0.4861], ["Ga", 0.1667, 0.8333, 0.4861], ["Ga", 0.0, 0.0, 0.4861], ["Ga", 0.1667, 0.3333, 0.4861], ["Ga", 0.3333, 0.6667, 0.4861], ["Ga", 0.3333, 0.1667, 0.4861], ["Ga", 0.5, 0.5, 0.4861], ["Ga", 0.6667, 0.8333, 0.4861], ["Ga", 0.5, 0.0, 0.4861], ["Ga", 0.6667, 0.3333, 0.4861], ["Ga", 0.8333, 0.6667, 0.4861], ["Ga", 0.8333, 0.1667, 0.4861], ["N", 0.1667, 0.6667, 0.4725], ["N", 0.3333, 1.0, 0.4725], ["N", 0.1667, 0.1667, 0.4725], ["N", 0.3333, 0.5, 0.4725], ["N", 0.5, 0.8333, 0.4725], ["N", 0.5, 0.3333, 0.4725], ["N", 0.6667, 0.6667, 0.4725], ["N", 0.8333, 1.0, 0.4725], ["N", 0.6667, 0.1667, 0.4725], ["N", 0.8333, 0.5, 0.4725], ["N", 0.0, 0.8333, 0.4725], ["N", 1.0, 0.3333, 0.4725], ["Ga", 0.1667, 0.6667, 0.4309], ["Ga", 0.3333, 1.0, 0.4309], ["Ga", 0.1667, 0.1667, 0.4309], ["Ga", 0.3333, 0.5, 0.4309], ["Ga", 0.5, 0.8333, 0.4309], ["Ga", 0.5, 0.3333, 0.4309], ["Ga", 0.6667, 0.6667, 0.4309], ["Ga", 0.8333, 1.0, 0.4309], ["Ga", 0.6667, 0.1667, 0.4309], ["Ga", 0.8333, 0.5, 0.4309], ["Ga", 0.0, 0.8333, 0.4309], ["Ga", 1.0, 0.3333, 0.4309], ["N", 0.0, 0.5, 0.4173], ["N", 0.1667, 0.8333, 0.4173], ["N", 0.0, 0.0, 0.4173], ["N", 0.1667, 0.3333, 0.4173], ["N", 0.3333, 0.6667, 0.4173], ["N", 0.3333, 0.1667, 0.4173], ["N", 0.5, 0.5, 0.4173], ["N", 0.6667, 0.8333, 0.4173], ["N", 0.5, 0.0, 0.4173], ["N", 0.6667, 0.3333, 0.4173], ["N", 0.8333, 0.6667, 0.4173], ["N", 0.8333, 0.1667, 0.4173], ["Ga", 0.0, 0.5, 0.3756], ["Ga", 0.1667, 0.8333, 0.3756], ["Ga", 0.0, 0.0, 0.3756], ["Ga", 0.1667, 0.3333, 0.3756], ["Ga", 0.3333, 0.6667, 0.3756], ["Ga", 0.3333, 0.1667, 0.3756], ["Ga", 0.5, 0.5, 0.3756], ["Ga", 0.6667, 0.8333, 0.3756], ["Ga", 0.5, 0.0, 0.3756], ["Ga", 0.6667, 0.3333, 0.3756], ["Ga", 0.8333, 0.6667, 0.3756], ["Ga", 0.8333, 0.1667, 0.3756], ["N", 0.1667, 0.6667, 0.362], ["N", 0.3333, 1.0, 0.362], ["N", 0.1667, 0.1667, 0.362], ["N", 0.3333, 0.5, 0.362], ["N", 0.5, 0.8333, 0.362], ["N", 0.5, 0.3333, 0.362], ["N", 0.6667, 0.6667, 0.362], ["N", 0.8333, 1.0, 0.362], ["N", 0.6667, 0.1667, 0.362], ["N", 0.8333, 0.5, 0.362], ["N", 0.0, 0.8333, 0.362], ["N", 1.0, 0.3333, 0.362], ["H", 0.3333, 1.0, 0.3403], ["H", 0.1667, 0.1667, 0.3403], ["H", 0.3333, 0.5, 0.3403], ["H", 0.5, 0.8333, 0.3403], ["H", 0.6667, 0.6667, 0.3403], ["H", 0.6667, 0.1667, 0.3403], ["H", 0.8333, 0.5, 0.3403], ["H", 0.0, 0.8333, 0.3403], ["H", 1.0, 0.3333, 0.3403], ["Ga", 0.0059, 0.4942, 0.0007], ["Ga", 0.1714, 0.8346, 0.0008], ["Ga", 0.0028, 0.9995, 0.0009], ["Ga", 0.1737, 0.3329, 0.0023], ["Ga", 0.3369, 0.6673, 0.0002], ["Ga", 0.3357, 0.1699, 0.9982], ["Ga", 0.5019, 0.5001, 0.9984], ["Ga", 0.6695, 0.8362, 0.0006], ["Ga", 0.504, 0.0021, 0.9973], ["Ga", 0.6639, 0.3331, 0.9962], ["Ga", 0.8369, 0.6671, 0.0064], ["Ga", 0.8418, 0.1688, 0.9973], ["N", 0.1685, 0.666, 0.0138], ["N", 0.3386, 0.0034, 0.0126], ["N", 0.1701, 0.1634, 0.0143], ["N", 0.3401, 0.5038, 0.014], ["N", 0.5023, 0.8365, 0.0134], ["N", 0.502, 0.3346, 0.013], ["N", 0.6692, 0.6674, 0.0133], ["N", 0.8359, 0.001, 0.014], ["N", 0.6713, 0.1695, 0.0112], ["N", 0.836, 0.4974, 0.012], ["N", 0.0043, 0.8322, 0.0146], ["N", 0.0045, 0.3307, 0.0148], ["Ga", 0.1672, 0.6666, 0.0551], ["Ga", 0.3354, 0.0017, 0.0544], ["Ga", 0.1678, 0.1662, 0.0553], ["Ga", 0.3346, 0.501, 0.0552], ["Ga", 0.5, 0.8347, 0.0548], ["Ga", 0.5001, 0.3332, 0.0543], ["Ga", 0.6649, 0.6666, 0.0555], ["Ga", 0.8336, 0.0012, 0.0549], ["Ga", 0.6673, 0.1667, 0.0534], ["Ga", 0.833, 0.4971, 0.055], ["Ga", 0.002, 0.8348, 0.0562], ["Ga", 0.9999, 0.3318, 0.0555], ["N", 0.0, 0.5, 0.0688], ["N", 0.1667, 0.8333, 0.0688], ["N", 0.0, 0.0, 0.0688], ["N", 0.1667, 0.3333, 0.0688], ["N", 0.3333, 0.6667, 0.0688], ["N", 0.3333, 0.1667, 0.0688], ["N", 0.5, 0.5, 0.0688], ["N", 0.6667, 0.8333, 0.0688], ["N", 0.5, 0.0, 0.0688], ["N", 0.6667, 0.3333, 0.0688], ["N", 0.8333, 0.6667, 0.0688], ["N", 0.8333, 0.1667, 0.0688], ["Ga", 0.0, 0.5, 0.1104], ["Ga", 0.1667, 0.8333, 0.1104], ["Ga", 0.0, 0.0, 0.1104], ["Ga", 0.1667, 0.3333, 0.1104], ["Ga", 0.3333, 0.6667, 0.1104], ["Ga", 0.3333, 0.1667, 0.1104], ["Ga", 0.5, 0.5, 0.1104], ["Ga", 0.6667, 0.8333, 0.1104], ["Ga", 0.5, 0.0, 0.1104], ["Ga", 0.6667, 0.3333, 0.1104], ["Ga", 0.8333, 0.6667, 0.1104], ["Ga", 0.8333, 0.1667, 0.1104], ["N", 0.1667, 0.6667, 0.124], ["N", 0.3333, 1.0, 0.124], ["N", 0.1667, 0.1667, 0.124], ["N", 0.3333, 0.5, 0.124], ["N", 0.5, 0.8333, 0.124], ["N", 0.5, 0.3333, 0.124], ["N", 0.6667, 0.6667, 0.124], ["N", 0.8333, 1.0, 0.124], ["N", 0.6667, 0.1667, 0.124], ["N", 0.8333, 0.5, 0.124], ["N", 0.0, 0.8333, 0.124], ["N", 1.0, 0.3333, 0.124], ["Ga", 0.1667, 0.6667, 0.1656], ["Ga", 0.3333, 1.0, 0.1656], ["Ga", 0.1667, 0.1667, 0.1656], ["Ga", 0.3333, 0.5, 0.1656], ["Ga", 0.5, 0.8333, 0.1656], ["Ga", 0.5, 0.3333, 0.1656], ["Ga", 0.6667, 0.6667, 0.1656], ["Ga", 0.8333, 1.0, 0.1656], ["Ga", 0.6667, 0.1667, 0.1656], ["Ga", 0.8333, 0.5, 0.1656], ["Ga", 0.0, 0.8333, 0.1656], ["Ga", 1.0, 0.3333, 0.1656], ["N", 0.0, 0.5, 0.1793], ["N", 0.1667, 0.8333, 0.1793], ["N", 0.0, 0.0, 0.1793], ["N", 0.1667, 0.3333, 0.1793], ["N", 0.3333, 0.6667, 0.1793], ["N", 0.3333, 0.1667, 0.1793], ["N", 0.5, 0.5, 0.1793], ["N", 0.6667, 0.8333, 0.1793], ["N", 0.5, 0.0, 0.1793], ["N", 0.6667, 0.3333, 0.1793], ["N", 0.8333, 0.6667, 0.1793], ["N", 0.8333, 0.1667, 0.1793], ["Ga", 0.0, 0.5, 0.2209], ["Ga", 0.1667, 0.8333, 0.2209], ["Ga", 0.0, 0.0, 0.2209], ["Ga", 0.1667, 0.3333, 0.2209], ["Ga", 0.3333, 0.6667, 0.2209], ["Ga", 0.3333, 0.1667, 0.2209], ["Ga", 0.5, 0.5, 0.2209], ["Ga", 0.6667, 0.8333, 0.2209], ["Ga", 0.5, 0.0, 0.2209], ["Ga", 0.6667, 0.3333, 0.2209], ["Ga", 0.8333, 0.6667, 0.2209], ["Ga", 0.8333, 0.1667, 0.2209], ["N", 0.1667, 0.6667, 0.2345], ["N", 0.3333, 1.0, 0.2345], ["N", 0.1667, 0.1667, 0.2345], ["N", 0.3333, 0.5, 0.2345], ["N", 0.5, 0.8333, 0.2345], ["N", 0.5, 0.3333, 0.2345], ["N", 0.6667, 0.6667, 0.2345], ["N", 0.8333, 1.0, 0.2345], ["N", 0.6667, 0.1667, 0.2345], ["N", 0.8333, 0.5, 0.2345], ["N", 0.0, 0.8333, 0.2345], ["N", 1.0, 0.3333, 0.2345], ["H", 0.3333, 1.0, 0.2562], ["H", 0.1667, 0.1667, 0.2562], ["H", 0.3333, 0.5, 0.2562], ["H", 0.5, 0.8333, 0.2562], ["H", 0.6667, 0.6667, 0.2562], ["H", 0.6667, 0.1667, 0.2562], ["H", 0.8333, 0.5, 0.2562], ["H", 0.0, 0.8333, 0.2562], ["H", 1.0, 0.3333, 0.2562], ["Zr", 0.1686, 0.5169, 0.6601], ["Zr", 0.5064, 0.1925, 0.7124], ["Zr", 0.0488, 0.4774, 0.7789], ["O", 0.28, 0.3724, 0.7525], ["Zr", 0.5001, 0.8218, 0.9342], ["O", 0.3191, 0.1323, 0.7348], ["Zr", 0.7953, 0.8023, 0.7127], ["Zr", 0.4733, 0.1057, 0.8726], ["Zr", 0.1438, 0.3501, 0.7225], ["O", 0.1373, 0.5198, 0.7396], ["O", 0.648, 0.4721, 0.9], ["O", 0.6666, 0.1751, 0.6896], ["O", 0.1587, 0.324, 0.6381], ["O", 0.4924, 0.026, 0.734], ["O", 0.9939, 0.705, 0.8699], ["O", 0.8406, 0.8394, 0.9082], ["Zr", 0.9982, 0.6829, 0.6636], ["O", 0.1596, 0.4995, 0.9109], ["O", 0.9421, 0.9882, 0.8483], ["O", 0.4883, 0.1739, 0.9139], ["O", 0.2825, 0.6797, 0.8601], ["O", 0.1529, 0.1814, 0.691], ["O", 0.3234, 0.175, 0.6342], ["N", 0.3179, 0.4927, 0.6891], ["Zr", 0.9901, 0.7913, 0.7618], ["O", 0.6543, 0.8251, 0.7392], ["Zr", 0.5718, 0.472, 0.8496], ["O", 0.4922, 0.5945, 0.779], ["Zr", 0.659, 0.7994, 0.783], ["O", 0.9883, 0.9524, 0.7383], ["N", 0.7886, 0.6547, 0.7448], ["O", 0.5972, 0.3484, 0.7412], ["O", 0.5024, 0.7012, 0.9003], ["Zr", 0.3206, 0.9988, 0.6464], ["Zr", 0.336, 0.9937, 0.7649], ["O", 0.3366, 0.37, 0.9036], ["Zr", 0.2991, 0.0956, 0.8194], ["O", 0.4516, 0.2484, 0.8517], ["Zr", 0.6356, 0.9982, 0.6623], ["N", 0.3192, 0.8215, 0.9139], ["O", 0.1805, 0.834, 0.9616], ["La", 0.7201, 0.8976, 0.8681], ["N", 0.496, 0.0066, 0.6356], ["La", 0.5077, 0.5049, 0.7328], ["N", 0.3299, 0.6429, 0.636], ["O", 0.7291, 0.6757, 0.8613], ["O", 0.9902, 0.8358, 0.6886], ["La", 0.1405, 0.1423, 0.8766], ["O", 0.6658, 0.8439, 0.9615], ["O", 0.8328, 0.5068, 0.6828], ["La", 0.9046, 0.7286, 0.828], ["La", 0.3214, 0.7511, 0.7221], ["La", 0.7469, 0.0944, 0.7392], ["N", 0.2368, 0.5914, 0.8021], ["Zr", 0.072, 0.3252, 0.9387], ["O", 0.204, 0.3289, 0.9643], ["Zr", 0.4858, 0.3623, 0.9316], ["O", 0.0768, 0.3302, 0.7961], ["O", 0.1575, 0.6716, 0.6841], ["N", 0.873, 0.1761, 0.9576], ["O", 0.6524, 0.3387, 0.9573], ["O", 0.835, 0.3498, 0.7695], ["La", 0.0045, 0.0957, 0.7902], ["N", 0.1516, 0.9484, 0.7916], ["Zr", 0.9708, 0.1299, 0.6627], ["Zr", 0.149, 0.0078, 0.7107], ["O", 0.999, 0.3276, 0.6845], ["O", 0.516, 0.5008, 0.9598], ["Zr", 0.3132, 0.9999, 0.9341], ["O", 0.168, 0.8466, 0.7366], ["Zr", 0.8533, 0.9851, 0.9388], ["O", 0.3399, 0.6825, 0.9611], ["O", 0.3235, 0.022, 0.6873], ["O", 0.2179, 0.2222, 0.8201], ["Zr", 0.6644, 0.5073, 0.6614], ["O", 0.3845, 0.8504, 0.7781], ["N", 0.6868, 0.4993, 0.8135], ["O", 0.8155, 0.9971, 0.69], ["O", 0.039, 0.4774, 0.9625], ["O", 0.5005, 0.9986, 0.9568], ["N", 0.3378, 0.9391, 0.8434], ["O", 0.6798, 0.9747, 0.9145], ["O", 0.6807, 0.3468, 0.6368], ["Zr", 0.2069, 0.8083, 0.8766], ["O", 0.4992, 0.8299, 0.6871], ["Zr", 0.7458, 0.4681, 0.7733], ["O", 0.5724, 0.8192, 0.8222], ["Zr", 0.3038, 0.4505, 0.802], ["O", 0.8521, 0.8316, 0.791], ["N", 0.9942, 0.5028, 0.6384], ["Zr", 0.3281, 0.3334, 0.662], ["O", 0.83, 0.6554, 0.6365], ["O", 0.3462, 0.1728, 0.9586], ["N", 0.4006, 0.4974, 0.8439], ["O", 0.9724, 0.6387, 0.9239], ["O", 0.1457, 0.8252, 0.6337], ["La", 0.7092, 0.206, 0.9263], ["Zr", 0.1511, 0.6551, 0.9385], ["O", 0.4897, 0.3376, 0.6859], ["Zr", 0.3363, 0.5483, 0.8827], ["N", 0.2323, 0.9996, 0.8938], ["Zr", 0.3733, 0.7804, 0.8198], ["O", 0.9858, 0.9666, 0.9632], ["O", 0.0006, 0.1561, 0.9109], ["O", 0.9636, 0.6183, 0.7852], ["N", 0.8214, 0.1595, 0.6399], ["O", 0.658, 0.1339, 0.8752], ["N", 0.4918, 0.4915, 0.6383], ["N", 0.646, 0.6467, 0.6884], ["O", 0.9996, 0.017, 0.6354], ["Zr", 0.833, 0.3374, 0.6622], ["O", 0.7605, 0.0136, 0.7819], ["Zr", 0.4948, 0.6713, 0.6621], ["Zr", 0.8356, 0.6611, 0.8999], ["O", 0.6406, 0.8398, 0.6372], ["O", 0.9837, 0.2017, 0.7426], ["O", 0.4415, 0.1528, 0.7913]]}, "definitions": "The barrier for holes is the channel's valence edge less the insulator's, and that for electrons is the insulator's conduction edge less the channel's. By our own rule, the glass's valence edge passes over one filled level for every 20 anions, which in oxides usually puts it 0.2 to 0.7 eV under the highest, and with nitrogen can put it further. Its conduction edge passes over up to as many empty levels that are spread over fewer than ten atoms.", "run_times": ["r²SCAN and HSE06 on the channel's crystal (4 atoms): 11 s on 16 vCPUs (Intel Xeon).", "melt, quench and vibrations of the glass with PET-MAD, 6 runs (98 atoms): 1,584 to 4,867 s each on 4 vCPUs (AMD EPYC).", "r²SCAN relaxation of the glass in the DFT code, 6 runs (98 atoms): 214 to 566 s each on 16 vCPUs (Intel Xeon).", "levels of the glass in the DFT code, once with HSE06 and twice with dielectric-dependent PBE0, 6 runs (98 atoms): 334 to 629 s each on 16 vCPUs (Intel Xeon).", "melt and quench of the insulator on the channel with PET-MAD, 10 runs (285 atoms): 766 to 1,573 s each on 16 vCPUs (AMD EPYC, Intel Xeon).", "r²SCAN relaxation of the stack in the DFT code, 10 runs (375 atoms): 398 to 1,068 s each on 16 vCPUs (Intel Xeon)."]}